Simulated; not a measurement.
{"about": "The threshold displacement energy is the least kinetic energy that one atom of a crystal has to be given for a defect to be left behind. It decides which ions and electrons damage the crystal in plasma etching, ion implantation and electron microscopy, and it depends strongly on the direction of the kick.", "case": "Si, bonded to 4 Si, in Si (diamond structure), kicked in one direction (random direction 10, along [1 0.47 0.85], 16° from pointing at a bonded neighbour)", "series": ["Displacing Si, bonded to 4 Si, in Si (diamond structure), as the kick's direction (indexed in cubic axes) changes", "Displacing an atom A, bonded to 4 A, in crystals A of the diamond structure, with the kick's direction fixed (random direction 10, along [1 0.47 0.85], 16° from pointing at a bonded neighbour), as the crystal changes"], "method": "Born–Oppenheimer molecular dynamics in r²SCAN, in VASP (plane waves to 300 eV, the PAW files Si, one mean-value k-point, no spin, and Gaussian smearing of 0.1 eV), in a cell of 144 atoms at the lattice constants of r²SCAN. One atom of the relaxed crystal is given the kick, and our own velocity Verlet integrator moves the atoms on VASP's forces. Friction on the half of the atoms that lie farthest from the kick stands in for the rest of the crystal. A trajectory ends once every atom is back on a site of its own element, though not necessarily its first one, or once the damage has stopped changing. In this crystal the damage was watched for twice as long as in others, and wasn't relaxed, so it's read from the last, warm frame. Its thresholds may therefore be too low. In a test with a classical potential, 2 of the 18 vacancies that this rule found healed when they were relaxed, and one became a bond defect. In this crystal's own trajectories, some damage healed only after 0.6 to 1.2 ps, but all 16 of the thresholds' pairs that were followed to about 3 ps lasted. The kick is raised in strides of 20%, or more while no atom gets far, and the first stride that leaves damage is halved. Where an atom first went over 1.8 bonds and came back, at under two thirds of the threshold, the kicks 9.5% on either side are tried too.", "limits": "The nuclei are classical and start at rest, with no thermal or zero-point motion, which would blur the threshold. The electrons stay in their lowest state without spin, so excited states and doping play no part. The cell as a whole is neutral, though a vacancy and an interstitial in it can take opposite charges. Damage counts as lasting if it's still there at the end, however small the barrier to its healing, so much of it may not survive at room temperature. A stronger kick doesn't always leave more damage, and a narrow window of damage can be missed between the kicks that were tried, or below them.", "tests_of_the_method": "The cell's size, the friction and the rules for ending a trajectory were tested without DFT, on 180 thresholds in eight classical models of Si, diamond, SiC, GaN, CdTe, quartz and MgO, against longer runs in cells of about 4,000 atoms with no friction, and with the damage relaxed in both. Of the thresholds for any damage, 60% were the same and 86% within 20%, but 8% differed by over a factor of 1.5, and those for a vacancy and an interstitial did about as well. In the same models a search in steps of 9.5% found a lower window of damage in a tenth of the cases, a median 30% lower. The PAW files' errors at short range are from two free atoms' energy in r²SCAN, in VASP at 400 eV, less that with all electrons, in PySCF. Of 24 relaxed vacancy–interstitial pairs that were drawn at random (in Al2O3, AlN, GaAs, Ge, MgO, Si3N4, SiC, SiGe, SiO2), and run for 0.5 ps at about 250 K, 24 lasted. ", "lab_check": "In tetrahedral semiconductors this method passed its check against measurements. It sets r²SCAN's least threshold for a vacancy and an interstitial, over 10 to 16 directions, against one study's least threshold for each atom, as measured by irradiation with electrons: Si in Si, 10.4 against 12.9 eV (−19%, Loferski and Rappaport, Phys. Rev. 111, 432 (1958)); Ge in Ge, 9.52 against 14.5 eV (−34%, Loferski and Rappaport, Phys. Rev. 111, 432 (1958)); C in diamond, 31.1 against 35 eV (−11%, Phys. Rev. B 14, 3690 (1976)); C in SiC (3C), 18 against 21 eV (−14%, Limoge, C. R. Physique 9, 370 (2008)); As in GaAs, 10.4 against 10 eV (+4%, Barry et al., IEEE Trans. Nucl. Sci. 37, 1726 (1990)); P in InP, 10.4 against 8 eV (+30%, Massarani and Bourgoin, Phys. Rev. B 34, 2470 (1986)); Ga in GaN, 23.7 against 19 eV (+25%, IEEE Trans. Nucl. Sci. (2002)). The median error is 19%, against a pass mark of 25%. Of the 13 pairs whose measured values differ by a factor of 1.5 or more, 11 are in the right order, against a mark of 80%, and the error in their log ratios is 32% of those ratios' size, against a mark of 50%. Our rule for an empty site was changed after InP's first results had been seen. That is 7 of the 14 atoms that were planned, and the rest were left out for their cost and their little use in chips. Indium in InP wasn't among them, as its two measurements disagree (3 to 4 eV, and 6.7), but our 10.4 eV is at least 55% over both, and with 6.7 the pairs' order would just miss its mark. Our damage may be among any element and has to last only a picosecond or less, whereas a measurement is put down to one element, and sees only defects that last far longer.", "crystal_in_r²SCAN": {"name": "Si (diamond structure)", "axes_in_which_directions_are_indexed_Å": {"a": [5.44, 0.0, 0.0], "b": [0.0, 5.44, 0.0], "c": [0.0, 0.0, 5.44]}, "volume_per_atom_Å³": 20.12, "masses_Da": {"Si": 28.08}, "shortest_distance_between_the_supercell's_images_Å": 15.9, "the_struck_atom's_bonds_Å": {"Si": [2.36, 2.36, 2.36, 2.36]}, "the_struck_atom's_Bader_charge": 0.0, "mean_Bader_charges": {"Si": 0.0}}, "direction": {"name": "random direction 10, along [1 0.47 0.85], 16° from pointing at a bonded neighbour", "unit_vector": [0.717, 0.339, 0.609], "atoms_near_its_line": [{"element": "Si", "ahead_Å": 2.26, "aside_Å": 0.65}, {"element": "Si", "ahead_Å": 3.61, "aside_Å": 1.34}]}, "threshold_displacement_energy_in_r²SCAN": {"for_any_lasting_damage": {"eV": 13.7, "between_eV": [13.1, 14.3]}, "for_a_vacancy_and_an_interstitial": {"eV": 13.7, "between_eV": [13.1, 14.3]}, "about": "Each is the middle of the two kicks that it lies between. The second needs an empty site: one that is left over when as many sites as possible are each given an atom of their own, within 0.8 of their shortest bond, or 0.65 for an atom of another element that has a nearer site. Since this crystal's frames are warm, the atom that started on a site also fills it from within a whole bond, if it's on no other site. The second is usually sought up to three times the first, or 153 eV. The first also counts switched bonds and swapped atoms. Either counts damage among any of the crystal's elements, and not only the struck one."}, "kicks_tried_in_r²SCAN": [{"kick_eV": 6.91, "outcome": "no damage: the crystal healed", "farthest_move_of_the_struck_atom_Å": 0.82, "most_kinetic_energy_of_another_atom_eV": 3.6, "fs": 160, "steps": 50, "drift_in_energy_as_percent_of_the_kick": -0.3}, {"kick_eV": 8.29, "outcome": "no damage: the crystal healed", "farthest_move_of_the_struck_atom_Å": 0.89, "most_kinetic_energy_of_another_atom_eV": 4.4, "fs": 174, "steps": 56, "drift_in_energy_as_percent_of_the_kick": -0.5}, {"kick_eV": 9.95, "outcome": "no damage: the crystal healed", "farthest_move_of_the_struck_atom_Å": 1.0, "most_kinetic_energy_of_another_atom_eV": 5.4, "fs": 199, "steps": 63, "drift_in_energy_as_percent_of_the_kick": -0.7}, {"kick_eV": 11.9, "outcome": "no damage: the crystal healed", "farthest_move_of_the_struck_atom_Å": 1.23, "most_kinetic_energy_of_another_atom_eV": 6.7, "fs": 290, "steps": 84, "drift_in_energy_as_percent_of_the_kick": -0.9}, {"kick_eV": 13.1, "outcome": "no damage: the crystal healed", "farthest_move_of_the_struck_atom_Å": 1.44, "most_kinetic_energy_of_another_atom_eV": 7.4, "fs": 265, "steps": 89, "drift_in_energy_as_percent_of_the_kick": -0.6}, {"kick_eV": 14.3, "outcome": "damage (empty sites: 1 Si; atoms between sites or sharing one: 1 Si)", "farthest_move_of_the_struck_atom_Å": 1.71, "most_kinetic_energy_of_another_atom_eV": 8.2, "fs": 801, "steps": 186, "drift_in_energy_as_percent_of_the_kick": -0.4}], "course_of_the_weakest_damaging_kick_in_r²SCAN": {"kick_eV": 14.3, "columns": ["fs", "the struck atom's distance from its site, Å", "its kinetic energy, eV", "the cell's potential energy, eV"], "rows": [[3.43, 0.34, 13.28, 1.0], [5.83, 0.56, 10.98, 3.18], [8.54, 0.77, 6.98, 6.42], [12.15, 0.96, 2.73, 7.38], [17.55, 1.09, 1.81, 4.12], [25.17, 1.19, 1.64, 4.76], [37.02, 1.34, 1.0, 7.31], [54.63, 1.53, 0.32, 10.52], [86.34, 1.7, 0.02, 12.18]], "highest_potential_energy": {"eV": 12.26, "as_percent_of_the_kick": 86, "fs": 91.3, "the_struck_atom's_distance_from_its_site_Å": 1.68}, "most_kinetic_energy_of_another_atom": {"element": "Si", "eV": 8.16, "fs": 19.1}, "closest_approaches_Å": {"Si–Si": 1.66}, "error_of_the_PAW_files_for_two_free_atoms_that_close_as_percent_of_the_kick": {"Si–Si": -0.5}}, "what_it_leaves_in_r²SCAN": {"kick_eV": 14.3, "the_struck_atom_ends": "on its own site, 0.1 Å from its start", "empty_sites": [{"element": "Si", "from_the_struck_atom's_site_Å": 3.85}], "atoms_out_of_place": 1, "those_atoms": [{"atom": "another Si (number 19)", "moved_Å": 4.68, "nearest_site": "Si", "from_that_site_Å": 2.27, "from_the_nearest_empty_site_or_its_periodic_image_Å": 4.43, "neighbours_Å": [["Si", 2.37], ["Si", 2.42], ["Si", 2.5], ["Si", 2.53], ["Si", 2.73], ["Si", 2.77]]}], "atoms_that_took_a_like_atom's_site": 1}, "energies_by_method": {"about": "Single points in VASP, without spin, on the r²SCAN structures from the kick of 14.3 eV, each less the perfect cell's energy in the same method. They show how far the methods agree on the energies behind the threshold, and aren't thresholds themselves.", "potential_energy_of_its_highest_frame": {"r²SCAN": {"eV": 12.26}, "PBEsol": {"eV": 10.37, "percent_over_r²SCAN": -15.4}, "RPBE": {"eV": 11.06, "percent_over_r²SCAN": -9.8}, "HSE06": {"eV": 12.68, "percent_over_r²SCAN": 3.5}, "with_other_settings": {"r²SCAN on four k-points": {"eV": 12.2, "percent_over_r²SCAN": -0.4}}, "the_methods_agree_on_its_sign": true}}, "projectiles_from_r²SCAN's_threshold_for_any_damage": {"about": "The least energy with which each could hand a free atom of this element 13.7 eV, in one head-on collision. These aren't a real ion's thresholds: it loses energy on its way in and pushes on several atoms at once, but in a compound can hand on more by way of another element's atom.", "ions_eV": {"H": 102.0, "He": 31.4, "B": 17.1, "F": 14.2, "Ar": 14.1, "As": 17.3, "Xe": 23.6}, "electron_keV": 153.0}, "further_tests": ["When the r²SCAN trajectory of the kick of 14.3 eV was followed further, the crystal still had a vacancy after 3.0 ps."], "structures": {"about": "Lengths are in Å, positions are Cartesian, and atoms are counted from 0.", "primitive_cell": {"symbols": ["Si", "Si"], "cell": [[0.0, 2.72, 2.72], [2.72, 0.0, 2.72], [2.72, 2.72, 0.0]], "positions": [[4.0801, 4.0801, 4.0801], [0.0, 0.0, 0.0]]}, "struck_atom_of_the_primitive_cell": 0, "supercell_in_primitive_vectors": [[-5, 2, 2], [-2, 5, -1], [-1, -2, -2]], "struck_atom_of_the_supercell": {"number": 0, "starts_at": [12.24, -17.68, -4.08]}, "supercell_after_the_kick_of_14.3_eV": {"symbols": ["Si", "Si", "Si", "Si", "Si", "Si", "Si", "Si", "Si", "Si", "Si", "Si", "Si", "Si", "Si", "Si", "Si", "Si", "Si", "Si", "Si", "Si", "Si", "Si", "Si", "Si", "Si", "Si", "Si", "Si", "Si", "Si", "Si", "Si", "Si", "Si", "Si", "Si", "Si", "Si", "Si", "Si", "Si", "Si", "Si", "Si", "Si", "Si", "Si", "Si", "Si", "Si", "Si", "Si", "Si", "Si", "Si", "Si", "Si", "Si", "Si", "Si", "Si", "Si", "Si", "Si", "Si", "Si", "Si", "Si", "Si", "Si", "Si", "Si", "Si", "Si", "Si", "Si", "Si", "Si", "Si", "Si", "Si", "Si", "Si", "Si", "Si", "Si", "Si", "Si", "Si", "Si", "Si", "Si", "Si", "Si", "Si", "Si", "Si", "Si", "Si", "Si", "Si", "Si", "Si", "Si", "Si", "Si", "Si", "Si", "Si", "Si", "Si", "Si", "Si", "Si", "Si", "Si", "Si", "Si", "Si", "Si", "Si", "Si", "Si", "Si", "Si", "Si", "Si", "Si", "Si", "Si", "Si", "Si", "Si", "Si", "Si", "Si", "Si", "Si", "Si", "Si", "Si", "Si"], "cell": [[10.8802, -8.1601, -8.1601], [10.8802, -8.1601, 8.1601], [-10.8802, -8.1601, -8.1601]], "positions": [[12.17, -17.66, -4.11], [8.17, -21.78, -8.18], [17.72, -15.01, -1.44], [13.54, -19.09, -5.43], [6.65, -12.18, -9.58], [2.71, -16.33, -13.58], [9.48, -12.25, -6.82], [5.48, -16.28, -10.9], [9.61, -14.93, -4.03], [5.39, -18.98, -8.17], [12.2, -12.17, -4.16], [8.16, -16.3, -8.16], [13.15, -16.1, -2.54], [8.24, -18.96, -5.45], [14.89, -12.18, -1.39], [10.92, -16.28, -5.46], [17.69, -9.51, -1.36], [13.6, -13.57, -5.43], [17.73, -12.14, 1.4], [16.22, -13.61, 0.04], [20.42, -9.47, 1.32], [16.24, -13.54, -2.78], [3.85, -9.34, -9.52], [-0.05, -13.65, -13.63], [6.8, -9.54, -6.78], [2.72, -13.62, -10.9], [9.49, -6.85, -6.84], [5.28, -10.78, -10.86], [6.85, -12.27, -4.06], [2.71, -16.32, -8.18], [9.49, -9.52, -4.06], [5.41, -13.56, -8.16], [12.18, -6.82, -4.08], [8.08, -10.93, -8.21], [9.72, -12.4, -1.43], [5.47, -16.32, -5.42], [12.21, -9.52, -1.34], [8.19, -13.63, -5.42], [14.95, -6.78, -1.36], [10.81, -10.82, -5.51], [12.23, -12.19, 1.43], [8.24, -16.31, -2.67], [14.94, -9.47, 1.38], [11.26, -13.8, -2.76], [17.67, -6.78, 1.36], [13.53, -10.8, -2.78], [17.74, -9.49, 4.09], [13.29, -13.7, -0.11], [1.27, -9.56, -6.77], [-2.72, -13.58, -10.9], [3.91, -6.8, -6.79], [-0.03, -10.85, -10.93], [4.1, -9.52, -4.1], [0.05, -13.61, -8.21], [6.79, -6.78, -4.08], [2.66, -10.84, -8.15], [9.52, -4.12, -4.14], [5.4, -8.22, -8.17], [6.87, -9.59, -1.34], [2.75, -13.55, -5.45], [9.47, -6.82, -1.35], [5.44, -10.92, -5.43], [12.27, -4.02, -1.41], [8.12, -8.15, -5.45], [6.83, -12.27, 1.34], [2.72, -16.31, -2.73], [9.48, -9.54, 1.38], [5.49, -13.61, -2.71], [12.27, -6.78, 1.37], [8.25, -10.98, -2.68], [14.93, -4.03, 1.34], [10.85, -8.18, -2.7], [12.24, -9.51, 4.09], [8.26, -13.63, 0.0], [14.97, -6.78, 4.07], [10.85, -10.9, 0.01], [17.74, -6.79, 6.81], [13.61, -10.85, 2.75], [-1.21, -6.87, -6.92], [-5.41, -10.86, -10.88], [1.34, -6.8, -4.08], [-2.68, -10.93, -8.09], [4.09, -4.07, -4.06], [0.29, -8.12, -8.33], [1.36, -9.51, -1.36], [-2.77, -13.7, -5.46], [4.11, -6.84, -1.36], [-0.05, -10.96, -5.4], [6.82, -4.07, -1.35], [2.66, -8.21, -5.4], [9.58, -1.36, -1.3], [5.44, -5.42, -5.39], [4.01, -9.55, 1.37], [-0.01, -13.63, -2.71], [6.66, -6.89, 1.4], [2.74, -10.87, -2.71], [9.53, -4.17, 1.38], [5.49, -8.22, -2.72], [6.69, -9.56, 4.09], [2.74, -13.64, -0.01], [9.51, -6.83, 4.07], [5.42, -10.89, -0.02], [12.26, -4.1, 4.11], [8.12, -8.18, 0.06], [12.24, -6.83, 6.8], [8.11, -10.91, 2.74], [14.96, -4.1, 6.78], [10.88, -8.17, 2.71], [-1.39, -4.11, -4.09], [-5.4, -8.15, -8.17], [-1.38, -6.77, -1.35], [-5.42, -10.82, -5.45], [1.39, -4.08, -1.38], [-2.64, -8.13, -5.5], [4.09, -1.35, -1.36], [-0.01, -5.45, -5.46], [1.37, -6.73, 1.34], [-2.74, -10.91, -2.72], [4.14, -4.07, 1.37], [-0.03, -8.17, -2.71], [6.84, -1.34, 1.36], [2.75, -5.48, -2.71], [3.89, -6.82, 4.19], [-0.01, -10.84, -0.01], [6.82, -4.08, 4.03], [2.68, -8.13, 0.01], [9.5, -1.37, 4.09], [5.44, -5.45, -0.04], [9.54, -4.07, 6.81], [5.29, -8.17, 2.79], [12.17, -4.14, 9.47], [8.18, -8.27, 5.36], [-1.34, -1.43, -1.38], [-5.42, -5.44, -5.43], [1.35, -1.34, 1.35], [-2.76, -5.4, -2.7], [4.12, 1.35, 1.4], [0.02, -2.76, -2.76], [4.1, -1.32, 4.09], [-0.01, -5.4, -0.02], [6.87, 1.38, 4.05], [2.73, -2.72, 0.02], [4.06, 4.09, 4.09], [-0.01, -0.02, -0.03]]}}, "run_times": ["r²SCAN relaxation of the crystal's own cell in VASP (2 atoms): 25 s on 16 vCPUs (AMD EPYC).", "r²SCAN relaxation in VASP (144 atoms): 186 s on 32 vCPUs (AMD EPYC).", "a leg of a r²SCAN trajectory in VASP, 7 runs (144 atoms): 1,195 to 3,644 s each on 32 vCPUs (AMD EPYC, Intel Xeon).", "single points in VASP (r²SCAN, PBEsol, RPBE), 2 runs (144 atoms): 105 to 143 s each on 32 vCPUs (AMD EPYC, Intel Xeon).", "single point in VASP (r²SCAN), 2 runs (144 atoms): 184 to 325 s each on 32 vCPUs (AMD EPYC, Intel Xeon).", "single points in VASP (r²SCAN, HSE06), 2 runs (144 atoms): 1,073 to 1,165 s each on 32 vCPUs (AMD EPYC).", "r²SCAN single point in VASP, with Bader's charges by critic2 (144 atoms): 74 s on 32 vCPUs (AMD EPYC)."]}